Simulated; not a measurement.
{"formula": "TiNb6Pt", "space_group": "Amm2", "property": "plasma frequency and Fermi velocity", "method": {"name": "r²SCAN", "program": "The DFT code and BoltzTraP2 26.3.1", "known_error": "In our tests on 28 metals, its plasma frequencies missed the measured ones by 13% in the median and were mostly too high, most of all in the magnets Fe and FeSn, at 1.7 and 2.6 times the measured."}, "notes": ["BoltzTraP2 interpolated the bands from 1692 irreducible k-points. The sums over the Fermi surface are at 300 K, without spin–orbit coupling. The plasma frequency is Drude's, unscreened. All electrons are taken to have one mean free path λ, which isn't calculated. Correlations that make electrons heavier are left out."], "values": {"plasma_frequency_eV": 5.05, "rms_fermi_velocity_1e5_m_per_s": 4.12, "resistivity_times_mean_free_path_1e-16_ohm_m2": 8.89, "lowest_plasma_frequency_eV": 4.54, "highest_plasma_frequency_eV": 5.73, "resistivity_times_mean_free_path_along_best_axis_1e-16_ohm_m2": 7.54, "resistivity_times_mean_free_path_along_worst_axis_1e-16_ohm_m2": 10.6}, "structure": {"cell": {"a": 4.501, "b": 9.433, "c": 6.509}, "sites": [["Ti", "2a", 0, 0, 0], ["Nb", "2a", 0, 0, 0.492], ["Nb", "2b", 0.5, 0, 0.2462], ["Nb", "4d", 0, 0.2494, 0.7473], ["Nb", "4e", 0.5, 0.2488, 0.9973], ["Pt", "2b", 0.5, 0, 0.7508]], "relaxed_in": "r²SCAN", "starting_structure": "a calculated one from the Alexandria database"}, "ground_state": {"method": "r²SCAN", "program": "dft", "energy_above_hull_meV_per_atom": 51, "magnetic_order": "none"}, "notes_on_the_results": {"notes": ["The plasma frequency is 5.73 eV along c, 4.79 along b and 4.54 along a, with a root mean square of 5.05. On their own k-mesh, these sums have 0.99 states per eV and atom at the Fermi level.", "The resistivity times λ is 7.54 × 10⁻¹⁶ Ω m² along c, 9.04 along b and 10.6 along a, with a harmonic mean of 8.89."]}, "run_times": {"this_property": ["r²SCAN single point with band energies (8 atoms, 336 k-points, bands at 96 k-points): 28 s on 4 vCPUs (AMD EPYC).", "r²SCAN single point with band energies, 7 runs (8 atoms, 336 k-points): from 16 s (bands at 257 k-points) to 29 s (bands at 846 k-points) on 16 vCPUs (AMD EPYC), summing to 2.5 min.", "BoltzTraP2, band interpolation and Boltzmann transport, 4 runs (8 atoms, 8 bands): from 4 s (96 irreducible k-points) to 18 s (1,692 irreducible k-points) on 4 vCPUs (AMD EPYC), summing to 31 s.", "Together these used 44 vCPU-minutes."]}}